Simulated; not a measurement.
{"formula": "LaPtGa2Al", "space_group": "Imm2", "property": "electric field gradients and quadrupole couplings", "method": {"name": "r²SCAN", "program": "dft", "known_error": "These runs use's own PAW data, which differ from the ground state's."}, "notes": ["The gradients are for atoms at rest. Vzz is the tensor's principal value of largest size. A coupling is the size of eQVzz/h, for the isotope's tabulated quadrupole moment Q (Stone, IAEA, INDC(NDS)-0833, 2021). A site's number counts its element's sites in the structure's order.", "Spin–orbit coupling is left out, which can move the gradients at and beside Pt. In our tests it moved some heavy elements' by next to nothing, and Bi's in Bi₂Se₃ by over half.", "We haven't compared a gradient at Pt with measurement, so the known error doesn't cover it."], "caution": "Some of these results are doubtful; see the notes after them.", "structure": {"cell": {"a": 4.287, "b": 4.359, "c": 10.728}, "sites": [["La", "2a", 0, 0, 0], ["Pt", "2a", 0, 0, 0.3589], ["Ga", "2a", 0, 0, 0.5919], ["Ga", "2b", 0, 0.5, 0.2413], ["Al", "2b", 0, 0.5, 0.7434]], "relaxed_in": "r²SCAN", "starting_structure": "a calculated one from the Alexandria database"}, "values": {"sites": {"La": {"Vzz_1e21_V_per_m2": 8.46, "asymmetry": 0.01, "isotope": "139La", "quadrupole_coupling_size_MHz": 42.1, "highest_NQR_line_MHz": 9.03}, "Pt": {"Vzz_1e21_V_per_m2": 4.39, "asymmetry": 0.03, "Vzz_axis": "along a"}, "Ga1": {"Vzz_1e21_V_per_m2": 1.8, "asymmetry": 0.95, "isotope": "69Ga", "quadrupole_coupling_size_MHz": 7.44, "highest_NQR_line_MHz": 4.24}, "Ga2": {"Vzz_1e21_V_per_m2": 7.75, "asymmetry": 0.03, "isotope": "69Ga", "quadrupole_coupling_size_MHz": 32.0, "highest_NQR_line_MHz": 16.0}, "Al": {"Vzz_1e21_V_per_m2": 3.28, "asymmetry": 0.08, "isotope": "27Al", "quadrupole_coupling_size_MHz": 11.6, "highest_NQR_line_MHz": 3.49}}}, "ground_state": {"method": "r²SCAN", "program": "dft", "energy_above_hull_meV_per_atom": 20, "magnetic_order": "none"}, "notes_on_the_results": {"notes": ["At Pt, a coarser mesh of k-points changes the gradient by 5%.", "By Löwdin's projections in the DFT code, Pt's d orbitals hold 9.00 electrons, and dxy + dx²−y² − (dxz + dyz)/2 − dz² is −0.01, with z along the axis of Vzz. These counts move charge from anions to cations, so they compare only between sites with like neighbours, and to about 0.03 electron. A positive imbalance makes Vzz more positive, but uneven p orbitals, which aren't counted, often outweigh it.", "The gradient at Pt is what is left of large parts that cancel.", "At La, Ga1, Ga2 and Al, a coarser mesh of k-points may change the gradient by up to a quarter, or by 0.04 × 10²¹ V/m² where it is small.", "Where the asymmetry is near 1, Vzz's sign and axis say little."]}, "run_times": {"this_property": ["r²SCAN single point with electric field gradients (5 atoms, 3,840 k-points): 70 s on 4 vCPUs (Intel Xeon).", "r²SCAN single point with electric field gradients on a coarser k-mesh as a check (5 atoms, 1,944 k-points): 25 s on 4 vCPUs (Intel Xeon).", "r²SCAN single point (5 atoms, 864 k-points): 30 s on 4 vCPUs (AMD EPYC).", "Together these used 8.3 vCPU-minutes."]}}